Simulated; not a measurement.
{"material": "amorphous SiO₂/largely crystalline HfO₂ with an oxide layer of 50% Ba and 50% Tl, at 10.9×10¹⁴ cations/cm²", "family": "thinner and thicker dipole layers between amorphous silica and largely crystalline hafnia", "design": {"dopant": "Tl", "codopant": "Ba", "share": 50, "cations": 12}, "added_cations_1e14_per_cm2": {"Ba": 5.44, "Tl": 5.44}, "method": "Learned potentials made this structure. NEP89 quenched the two films, and PET-MAD relaxed them, and then, with every mass set to 25 u, melted the middle of the stack at 5000 K, held it at 3200 K for 4.5 ps, cooled it to 1400 K in 9 ps and then to 100 K, and relaxed it. r²SCAN at 500 eV (PAW, Γ point, dipole correction) then relaxed it for up to 12 steps, towards 0.12 eV/Å. Atoms tagged 0 stayed where the potentials put them, and those tagged 2 moved as one body. The undoped stacks' and crystalline oxides' values were calculated beforehand in the DFT code, with the same PAW files. A threshold shift is the vacuum step of a blank, which is the same stack with a layer of HfO₂, less this stack's. The blank's layer has as many cations as this one. What HSE06 adds to the blank is taken from a blank with eight. No cell was tested for whether bonds still join the silica to the hafnia.", "check_against_measurements": "At this dose the method failed its check. With La, Al and Y, mean shifts from the blank were 0.37 V off, where predicting no shift gives 0.29, though the three came out in the measured order. From the stack with no layer, which wasn't the check's zero, they were 0.20 V off. The measured values were interpolated or scaled from other doses, and the other elements and quantities are unchecked at this one. No measured shift was compared for Ba. No measured shift was compared for Tl.", "limits": "There is no silicon channel, gate metal or fixed charge, and the layer was put at the interface by hand. The potentials have no explicit long-range electrostatics. PET-MAD's energies favour large dipoles more than r²SCAN's do, so it probably exaggerates differences between layers. The slab's free faces can set its gap. The melt's height is fixed by an assumed volume for each oxide, which the added thickness mostly repeats.", "note": "This is one small glass. Its step scatters from glass to glass by 0.6 to 1.2 V, depending on the layer, so only the mean of many is a prediction. A state's shares are as the DFT code divides it among the atoms, and another division would give other shares.", "zero_of_the_shifts": "The blank only adds HfO₂ to HfO₂, which should shift nothing, yet its vacuum step lies 0.41 ± 0.05 V from that of the stack with no layer, for an unknown cause. So the zero of these shifts is unsure by about that much, and those from the blank were mostly more negative than the measured ones.", "threshold_shift_of_all_cells_V": {"mean": -1.543, "standard_error": 0.081, "cells": 124, "mean_from_the_stack_with_no_layer": -1.138}, "r2SCAN": {"vacuum_step_hafnia_less_silica_eV": -0.059, "slab_gap_eV": 2.771, "highest_filled_state_shares": {"O": 0.63, "Si": 0.0, "Hf": 0.04, "Tl": 0.31, "Ba": 0.01}, "lowest_empty_state_shares": {"O": 0.28, "Si": 0.02, "Hf": 0.01, "Tl": 0.67, "Ba": 0.02}, "threshold_shift_V": -2.07, "largest_force_left_eV_per_angstrom": 0.378, "dopants": {"Ba": {"effective_coordination_number": 5.75, "oxygen_bond_angstrom": 2.73, "share_of_its_oxygens_on_Si": 0.29, "share_of_its_oxygens_on_Hf": 0.71}, "Tl": {"effective_coordination_number": 2.71, "oxygen_bond_angstrom": 2.509, "share_of_its_oxygens_on_Si": 0.62, "share_of_its_oxygens_on_Hf": 0.38}}, "Si_O_Si_bridges": 44, "oxygens_on_one_Si": 8, "O_O_bonds": 0}, "structure_from_the_learned_potentials": {"cell_angstrom": [10.5, 10.5, 31.0], "elements": "O Si O O O O O O O O O O O Si Si Si O O Si Si O O O O Si Si O Si Si O Si O Si O O O O Si O Si Si O O O Si O O O O O Si O O O O O O O Si O Si O Si O O Si Si Si Si O O O O Hf O O O Hf O O O Hf O O Hf O O Hf Hf O O Hf O O O O Hf O O O O Hf Hf O Hf O Hf Hf O Hf O O O Hf O O Hf O O Hf O O O Hf Hf O Hf O O O O Hf Hf O O Hf O O O O O Hf O O Tl O O O Ba O Ba Tl O O Tl O Tl Ba O Ba Ba O Tl Tl Ba", "tags": "100110001110111100110010000011100110110001111101011010011110000111001100121121222111221122211111122121222221211212221121221121112212211221112221111111111111111111111", "positions_angstrom": [[7.117, 8.958, 11.959], [8.002, 7.991, 6.124], [7.133, 3.147, 7.494], [7.993, 6.464, 9.532], [1.105, 6.782, 10.707], [8.863, 3.274, 5.587], [6.727, 7.056, 5.737], [1.797, 2.548, 8.574], [4.932, 9.546, 13.39], [3.225, 8.308, 14.901], [4.879, 5.018, 12.923], [3.029, 1.208, 6.66], [9.302, 10.42, 11.957], [5.755, 9.889, 12.085], [5.983, 4.156, 13.842], [1.933, 7.291, 14.856], [7.755, 9.486, 5.462], [6.931, 1.698, 5.238], [4.674, 4.766, 11.354], [4.489, 9.389, 14.974], [6.109, 5.636, 7.87], [7.339, 0.576, 7.598], [5.144, 3.259, 14.866], [2.779, 5.827, 8.475], [5.842, 5.8, 6.283], [6.678, 1.872, 8.365], [9.803, 2.257, 8.042], [6.895, 0.259, 6.039], [4.48, 8.825, 9.496], [9.603, 7.781, 12.236], [0.753, 7.782, 11.981], [10.271, 7.116, 8.255], [10.006, 3.238, 6.724], [0.803, 1.311, 12.784], [4.76, 3.149, 11.063], [5.298, 10.439, 6.042], [5.87, 5.456, 10.5], [6.174, 2.374, 11.392], [10.113, 4.796, 7.17], [2.876, 5.554, 6.876], [8.895, 7.682, 8.913], [6.963, 2.163, 9.958], [6.838, 3.332, 12.566], [4.871, 9.745, 10.749], [8.685, 8.984, 11.576], [6.943, 5.183, 14.588], [8.03, 8.326, 7.708], [3.269, 5.409, 10.916], [1.516, 6.285, 6.29], [5.686, 8.629, 15.728], [0.398, 0.292, 11.635], [4.183, 9.732, 8.207], [6.146, 0.952, 12.129], [0.881, 2.665, 6.075], [4.234, 6.1, 6.152], [9.021, 8.832, 10.0], [1.46, 7.152, 13.276], [3.2, 7.947, 9.903], [2.536, 6.484, 9.942], [3.01, 3.944, 6.682], [10.464, 6.344, 6.831], [6.355, 4.455, 5.467], [4.367, 0.51, 7.245], [0.047, 3.434, 10.388], [0.473, 0.848, 10.101], [6.376, 6.35, 9.269], [2.219, 2.569, 6.994], [7.271, 3.165, 5.882], [0.362, 2.284, 9.321], [5.712, 7.808, 9.247], [9.401, 7.14, 5.825], [5.075, 1.674, 8.148], [7.778, 1.917, 21.891], [9.25, 10.067, 25.334], [7.825, 3.289, 17.91], [0.787, 7.91, 15.786], [5.749, 8.603, 23.941], [9.032, 5.676, 21.595], [2.25, 0.826, 23.754], [2.25, 3.352, 23.943], [7.5, 0.86, 25.71], [8.87, 10.273, 18.61], [2.035, 4.738, 19.937], [4.106, 4.91, 21.269], [7.499, 7.485, 24.231], [3.998, 6.111, 25.702], [0.208, 9.199, 18.818], [3.764, 3.47, 19.828], [2.25, 10.068, 25.336], [4.001, 8.919, 25.762], [9.248, 0.821, 23.751], [7.581, 2.88, 19.972], [8.804, 9.666, 20.714], [3.902, 7.336, 22.059], [0.432, 7.208, 22.214], [7.515, 7.13, 22.156], [0.538, 3.366, 20.266], [4.0, 0.861, 25.706], [2.25, 8.601, 23.944], [2.245, 2.062, 19.94], [5.75, 6.077, 23.749], [2.138, 5.904, 21.652], [3.999, 2.236, 24.235], [9.249, 3.346, 23.946], [5.75, 4.82, 25.331], [7.496, 3.671, 25.761], [3.998, 7.487, 24.233], [9.6, 2.778, 17.229], [7.498, 8.919, 25.758], [3.715, 8.137, 19.89], [3.908, 1.964, 22.11], [0.501, 3.668, 25.761], [0.61, 3.572, 18.131], [5.75, 10.07, 25.334], [9.251, 8.598, 23.943], [0.497, 6.109, 25.711], [9.51, 0.808, 21.659], [0.437, 4.738, 21.852], [9.253, 6.07, 23.75], [2.393, 0.848, 21.564], [2.244, 6.075, 23.752], [4.0, 3.67, 25.76], [9.41, 6.869, 20.041], [0.044, 8.462, 20.654], [0.499, 7.481, 24.236], [1.887, 7.372, 20.236], [5.738, 6.156, 21.617], [0.719, 10.061, 21.705], [0.5, 8.918, 25.762], [7.499, 6.112, 25.702], [3.989, 0.243, 15.687], [2.249, 4.819, 25.334], [7.498, 2.233, 24.236], [9.21, 4.192, 20.128], [3.518, 10.011, 20.484], [0.5, 2.233, 24.235], [5.749, 3.353, 23.94], [7.276, 0.888, 19.136], [10.078, 3.39, 15.434], [0.598, 2.096, 22.045], [5.752, 0.827, 23.754], [9.25, 4.818, 25.334], [0.497, 0.858, 25.706], [7.107, 4.744, 21.159], [7.622, 6.66, 18.441], [1.153, 9.324, 11.681], [9.717, 0.807, 17.051], [5.59, 2.716, 19.809], [5.978, 0.015, 21.309], [5.572, 7.357, 19.98], [2.539, 3.334, 15.701], [1.461, 3.574, 12.312], [9.669, 1.701, 19.809], [7.988, 8.866, 17.66], [8.991, 1.581, 14.081], [2.403, 5.851, 15.448], [8.03, 8.931, 15.327], [1.052, 6.312, 17.946], [3.883, 3.794, 17.879], [4.874, 6.309, 16.376], [5.698, 1.864, 17.114], [3.324, 7.914, 18.012], [8.93, 4.86, 11.476], [9.222, 5.673, 14.87], [1.761, 9.931, 16.954]]}, "structure_after_r2SCAN": {"cell_angstrom": [10.5, 10.5, 31.0], "elements": "O Si O O O O O O O O O O O Si Si Si O O Si Si O O O O Si Si O Si Si O Si O Si O O O O Si O Si Si O O O Si O O O O O Si O O O O O O O Si O Si O Si O O Si Si Si Si O O O O Hf O O O Hf O O O Hf O O Hf O O Hf Hf O O Hf O O O O Hf O O O O Hf Hf O Hf O Hf Hf O Hf O O O Hf O O Hf O O Hf O O O Hf Hf O Hf O O O O Hf Hf O O Hf O O O O O Hf O O Tl O O O Ba O Ba Tl O O Tl O Tl Ba O Ba Ba O Tl Tl Ba", "tags": "100110001110111100110010000011100110110001111101011010011110000111001100121121222111221122211111122121222221211212221121221121112212211221112221111111111111111111111", "positions_angstrom": [[7.254, 8.938, 12.016], [8.002, 7.991, 6.124], [7.133, 3.147, 7.494], [8.032, 6.432, 9.507], [1.241, 6.789, 10.741], [8.863, 3.274, 5.587], [6.727, 7.056, 5.737], [1.797, 2.548, 8.574], [4.924, 9.602, 13.2], [3.586, 8.31, 14.938], [5.048, 4.889, 12.954], [3.029, 1.208, 6.66], [9.437, 10.408, 11.932], [5.916, 9.909, 12.013], [6.311, 4.104, 13.753], [2.313, 7.235, 14.851], [7.755, 9.486, 5.462], [6.931, 1.698, 5.238], [4.774, 4.706, 11.379], [4.613, 9.624, 14.81], [6.109, 5.636, 7.87], [7.339, 0.576, 7.598], [5.716, 3.037, 14.765], [2.779, 5.827, 8.475], [5.842, 5.8, 6.283], [6.678, 1.872, 8.365], [9.803, 2.257, 8.042], [6.895, 0.259, 6.039], [4.59, 8.828, 9.473], [9.796, 7.803, 12.275], [0.949, 7.81, 12.013], [10.271, 7.116, 8.255], [10.006, 3.238, 6.724], [0.938, 1.314, 12.718], [4.896, 3.094, 11.075], [5.298, 10.439, 6.042], [5.921, 5.455, 10.505], [6.338, 2.361, 11.36], [10.113, 4.796, 7.17], [2.876, 5.554, 6.876], [8.895, 7.682, 8.913], [7.061, 2.135, 9.914], [7.104, 3.361, 12.409], [5.107, 9.811, 10.624], [8.824, 8.96, 11.615], [7.248, 5.234, 14.364], [8.03, 8.326, 7.708], [3.366, 5.341, 10.929], [1.516, 6.285, 6.29], [5.968, 9.273, 15.616], [0.524, 0.292, 11.584], [4.183, 9.732, 8.207], [6.37, 0.952, 12.117], [0.881, 2.665, 6.075], [4.234, 6.1, 6.152], [9.06, 8.791, 10.025], [1.746, 7.242, 13.28], [3.375, 7.895, 9.959], [2.65, 6.452, 9.973], [3.01, 3.944, 6.682], [10.464, 6.344, 6.831], [6.355, 4.455, 5.467], [4.367, 0.51, 7.245], [0.044, 3.4, 10.411], [0.52, 0.822, 10.044], [6.42, 6.333, 9.266], [2.219, 2.569, 6.994], [7.271, 3.165, 5.882], [0.364, 2.283, 9.325], [5.811, 7.811, 9.194], [9.401, 7.14, 5.825], [5.075, 1.674, 8.148], [8.287, 1.245, 21.798], [9.773, 9.391, 25.23], [8.295, 2.702, 17.871], [1.198, 7.754, 15.867], [6.273, 7.928, 23.837], [9.555, 5.02, 21.506], [2.773, 0.151, 23.65], [2.774, 2.676, 23.839], [8.024, 0.185, 25.606], [9.268, 9.624, 18.517], [2.535, 4.101, 19.808], [4.605, 4.301, 21.134], [8.022, 6.809, 24.127], [4.522, 5.436, 25.598], [0.595, 8.544, 18.7], [4.237, 2.804, 19.719], [2.774, 9.393, 25.232], [4.524, 8.243, 25.658], [9.771, 0.145, 23.647], [8.044, 2.239, 19.926], [9.278, 9.021, 20.626], [4.418, 6.704, 21.96], [0.924, 6.549, 22.094], [8.037, 6.484, 22.046], [1.037, 2.727, 20.137], [4.524, 0.185, 25.602], [2.774, 7.926, 23.839], [2.725, 1.377, 19.814], [6.274, 5.402, 23.645], [2.646, 5.254, 21.533], [4.523, 1.56, 24.131], [9.773, 2.671, 23.842], [6.273, 4.145, 25.227], [8.02, 2.995, 25.657], [4.522, 6.812, 24.128], [10.02, 2.208, 17.128], [8.022, 8.243, 25.654], [4.231, 7.532, 19.866], [4.417, 1.34, 21.992], [1.024, 2.992, 25.657], [1.045, 2.981, 18.008], [6.274, 9.394, 25.23], [9.775, 7.922, 23.839], [1.02, 5.433, 25.607], [10.037, 0.164, 21.55], [0.971, 4.081, 21.737], [9.777, 5.395, 23.646], [2.904, 0.219, 21.484], [2.768, 5.4, 23.648], [4.524, 2.995, 25.656], [9.904, 6.191, 19.918], [0.507, 7.808, 20.549], [1.023, 6.806, 24.132], [2.392, 6.752, 20.118], [6.25, 5.506, 21.524], [1.236, 9.41, 21.548], [1.024, 8.242, 25.658], [8.023, 5.436, 25.598], [3.892, 0.432, 15.405], [2.773, 4.144, 25.23], [8.022, 1.558, 24.132], [9.697, 3.508, 20.089], [4.054, 9.394, 20.425], [1.024, 1.557, 24.131], [6.273, 2.677, 23.836], [7.714, 0.25, 19.081], [10.204, 3.061, 15.364], [1.113, 1.449, 21.938], [6.276, 0.151, 23.65], [9.773, 4.143, 25.23], [1.021, 0.183, 25.602], [7.603, 4.1, 21.076], [8.061, 5.976, 18.395], [1.305, 9.343, 11.63], [10.018, 0.216, 16.918], [6.083, 2.143, 19.68], [6.553, -0.749, 21.271], [6.094, 6.755, 19.894], [3.198, 2.994, 15.51], [1.431, 3.591, 12.396], [10.175, 1.018, 19.69], [8.283, 8.261, 17.538], [9.039, 1.396, 14.055], [2.926, 5.806, 15.309], [8.684, 8.735, 15.278], [1.613, 5.818, 17.786], [4.301, 3.004, 17.772], [5.442, 6.725, 16.088], [6.198, 1.323, 17.001], [3.86, 7.541, 17.955], [9.062, 5.001, 11.552], [9.434, 5.388, 15.244], [2.296, 9.7, 17.262]]}, "run_times": ["melt and quench of 2 cells with the learned potential PET-MAD, 64 runs (165 atoms): 3,746 to 5,618 s each on 4 vCPUs (AMD EPYC).", "r²SCAN relaxation, 124 runs (165 atoms): 135 to 843 s each on 16 vCPUs (AMD EPYC, Intel Xeon).", "HSE06 single point, 4 runs (165 atoms): 507 to 550 s each on 16 vCPUs (AMD EPYC)."]}